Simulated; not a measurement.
{"material": "amorphous SiO₂/largely crystalline HfO₂ with an oxide layer of 75% In and 25% Ge", "family": "dipole layers between amorphous silica and largely crystalline hafnia", "design": {"dopant": "Ge", "codopant": "In", "share": 75}, "added_cations_1e14_per_cm2": {"Ge": 1.81, "In": 5.44}, "method": "Learned potentials made this structure. NEP89 quenched the two films, and PET-MAD relaxed them, and then, with every mass set to 25 u, melted the middle of the stack at 5000 K, held it at 3200 K for 4.5 ps, cooled it to 1400 K in 9 ps and then to 100 K, and relaxed it. r²SCAN at 500 eV (PAW, Γ point, dipole correction) then relaxed it for up to 12 steps, towards 0.12 eV/Å. Atoms tagged 0 stayed where the potentials put them, and those tagged 2 moved as one body. The undoped stacks' and crystalline oxides' values were calculated beforehand in the DFT code, with the same PAW files. A threshold shift is the vacuum step of a blank, which is the same stack with a layer of HfO₂, less this stack's.", "check_against_measurements": "This method missed its check: for six elements, differences between mean shifts were 0.32 V off, where 0.25 was allowed and predicting no change gives 0.44. That supports a large change's direction, and not its size. The other quantities are unchecked. No measured shift was compared for Ge. No measured shift was compared for In.", "limits": "There is no silicon channel, gate metal or fixed charge, and the layer was put at the interface by hand. The potentials have no explicit long-range electrostatics. PET-MAD's energies favour large dipoles more than r²SCAN's do, so it probably exaggerates differences between layers. The slab's free faces can set its gap. The melt's height is fixed by an assumed volume for each oxide, which the added thickness mostly repeats.", "note": "This is one small glass. Its step scatters from glass to glass by 0.6 to 1.2 V, depending on the layer, so only the mean of many is a prediction. A state's shares are as the DFT code divides it among the atoms, and another division would give other shares.", "zero_of_the_shifts": "The blank only adds HfO₂ to HfO₂, which should shift nothing, yet its vacuum step lies 0.26 ± 0.05 V from that of the stack with no layer, for an unknown cause. So the zero of these shifts is unsure by about that much, and those from the blank were mostly more negative than the measured ones. This layer's mean shift is negative from the blank and positive from the stack with no layer, so the calculation doesn't show which way it moves a threshold.", "threshold_shift_of_all_cells_V": {"mean": -0.143, "standard_error": 0.076, "cells": 127, "mean_from_the_stack_with_no_layer": 0.118}, "r2SCAN": {"vacuum_step_hafnia_less_silica_eV": -1.955, "slab_gap_eV": 2.838, "highest_filled_state_shares": {"O": 0.94, "Si": 0.0, "Hf": 0.05, "In": 0.01, "Ge": 0.0}, "lowest_empty_state_shares": {"O": 0.54, "Si": 0.01, "Hf": 0.05, "In": 0.37, "Ge": 0.03}, "threshold_shift_V": 0.097, "largest_force_left_eV_per_angstrom": 0.077, "dopants": {"Ge": {"effective_coordination_number": 3.98, "oxygen_bond_angstrom": 1.756, "share_of_its_oxygens_on_Si": 0.38, "share_of_its_oxygens_on_Hf": 0.25}, "In": {"effective_coordination_number": 4.56, "oxygen_bond_angstrom": 2.117, "share_of_its_oxygens_on_Si": 0.17, "share_of_its_oxygens_on_Hf": 0.83}}, "Si_O_Si_bridges": 43, "oxygens_on_one_Si": 10, "O_O_bonds": 0}, "structure_from_the_learned_potentials": {"cell_angstrom": [10.5, 10.5, 29.0], "elements": "O O Si O Si O O O O O Si Si O O O O O O O Si O O Si O O O O O Si O O O O Si O Si O Si O O Si O O O Si O O O Si O Si Si Si Si Si O O O O O O O O O Si Si Si Si O Si O Si Hf O O O Hf Hf O O O O O O Hf Hf O O O O O O O O O O O O O O O Hf Hf O O Hf Hf O O Hf Hf O O O Hf O O Hf Hf Hf O Hf O O O O O Hf O O Hf Hf O Hf O O O O Hf Hf O O Hf Hf In In O O O O Ge O O O O Ge O In In O O O In In O", "tags": "000100110111100000111011001101010000010101100100101111111100111110000000112212212121222121111221222222112111122221221122112121122211211112121112111111111111111111111", "positions_angstrom": [[3.497, 2.172, 6.227], [4.709, 10.22, 8.554], [0.591, 2.062, 8.589], [7.441, 2.598, 9.195], [2.102, 1.363, 6.237], [1.678, 7.81, 5.129], [0.666, 1.849, 10.17], [3.675, 3.408, 11.833], [9.574, 1.588, 8.245], [8.396, 0.547, 10.529], [7.015, 4.062, 9.702], [9.568, 5.056, 11.4], [5.847, 4.261, 10.8], [1.025, 2.388, 5.571], [9.637, 4.157, 6.32], [4.038, 8.484, 5.781], [7.383, 0.137, 8.196], [5.687, 0.768, 6.387], [5.283, 7.495, 10.494], [4.465, 4.753, 11.478], [10.112, 6.272, 10.451], [10.448, 8.305, 8.862], [4.673, 1.026, 9.551], [8.303, 4.574, 10.526], [1.365, 6.654, 7.509], [8.922, 6.267, 7.94], [7.935, 7.675, 9.898], [2.436, 7.825, 9.761], [2.509, 8.99, 5.887], [8.246, 3.064, 13.891], [2.26, 10.498, 5.362], [3.348, 1.162, 10.458], [4.19, 7.248, 8.158], [8.236, 1.189, 9.064], [9.948, 6.637, 5.594], [6.011, 10.142, 7.528], [7.526, 5.428, 5.9], [3.902, 7.069, 9.731], [5.747, 3.474, 6.302], [0.821, 5.212, 15.378], [4.978, 2.168, 6.841], [7.232, 7.037, 12.407], [0.13, 3.848, 11.634], [4.911, 2.234, 8.484], [9.001, 5.64, 6.448], [6.653, 9.322, 11.53], [5.216, 6.1, 6.262], [1.629, 1.094, 7.785], [0.393, 2.252, 11.706], [0.963, 3.523, 7.948], [1.065, 6.802, 15.076], [9.343, 7.127, 9.273], [7.052, 0.347, 11.438], [3.26, 1.87, 11.925], [6.784, 7.803, 11.061], [3.632, 5.594, 10.356], [10.231, 7.534, 14.493], [1.755, 1.884, 12.48], [6.573, 4.87, 8.354], [2.074, 9.091, 7.44], [7.291, 0.849, 12.933], [5.843, 1.092, 10.665], [9.808, 1.454, 12.57], [4.124, 1.04, 13.023], [8.581, 1.517, 13.662], [6.244, 4.941, 6.747], [4.938, 7.596, 6.789], [1.471, 7.997, 8.435], [6.199, 8.6, 7.062], [1.042, 6.544, 5.91], [1.518, 5.007, 5.627], [0.704, 3.779, 6.346], [10.007, 9.775, 19.312], [2.059, 4.798, 17.79], [6.344, 6.592, 22.056], [9.844, 4.069, 21.866], [6.015, 3.403, 19.886], [8.093, 5.476, 22.348], [8.089, 9.355, 23.802], [8.121, 10.216, 20.264], [6.343, 4.067, 21.864], [7.952, 4.229, 19.724], [2.843, 6.591, 22.058], [0.339, 0.05, 17.503], [4.592, 5.477, 22.348], [1.092, 0.229, 22.334], [8.096, 6.916, 23.868], [7.758, 2.89, 16.841], [9.842, 1.348, 22.048], [1.387, 7.59, 16.521], [9.642, 7.941, 18.298], [9.839, 5.078, 18.191], [4.746, 5.208, 20.202], [4.59, 9.356, 23.806], [4.593, 6.916, 23.871], [1.043, 5.382, 20.203], [6.34, 9.32, 21.852], [4.591, 4.102, 23.817], [9.843, 6.594, 22.046], [4.591, 1.661, 23.863], [9.843, 9.322, 21.85], [6.344, 8.066, 23.438], [8.349, 6.938, 14.065], [4.369, 0.127, 20.237], [2.843, 9.317, 21.852], [7.899, 4.819, 17.556], [10.047, 3.683, 19.718], [4.089, 2.795, 20.034], [5.989, 9.17, 17.576], [1.092, 5.477, 22.347], [9.843, 8.064, 23.433], [1.094, 4.103, 23.819], [1.092, 1.66, 23.865], [1.072, 8.231, 19.636], [2.843, 8.066, 23.439], [2.842, 1.343, 22.046], [9.325, 5.493, 12.947], [2.08, 3.413, 16.308], [9.843, 2.81, 23.446], [6.342, 2.809, 23.444], [3.032, 9.998, 18.213], [2.828, 1.34, 19.343], [8.091, 4.102, 23.82], [3.015, 6.834, 18.893], [2.841, 4.067, 21.863], [5.049, 8.256, 19.784], [2.311, 1.367, 15.401], [4.591, 0.227, 22.332], [1.088, 6.915, 23.868], [6.342, 1.344, 22.05], [9.26, 1.392, 16.943], [2.829, 4.46, 19.648], [8.092, 1.66, 23.866], [3.067, 8.765, 19.817], [1.246, 0.204, 20.194], [3.504, 9.542, 15.061], [3.342, 2.368, 17.593], [1.091, 9.355, 23.805], [0.856, 6.648, 18.391], [8.092, 0.23, 22.333], [7.037, 6.599, 17.908], [5.808, 4.234, 18.007], [6.266, 10.027, 19.418], [2.842, 2.809, 23.442], [5.33, 8.737, 15.651], [1.904, 9.791, 16.471], [9.568, 2.007, 18.911], [7.331, 8.331, 15.159], [2.399, 6.833, 14.141], [1.495, 2.878, 19.69], [3.802, 0.798, 14.709], [3.462, 4.237, 15.115], [4.621, 5.598, 12.872], [6.208, 1.565, 18.942], [0.128, 2.825, 16.19], [3.84, 5.823, 14.441], [5.317, 0.974, 15.562], [5.623, 2.323, 17.033], [5.109, 6.587, 18.552], [4.814, 6.712, 15.606], [8.95, 0.768, 15.039], [8.293, 5.589, 15.618], [9.649, 4.147, 14.775], [7.996, 8.357, 17.134], [8.352, 10.28, 17.844]]}, "structure_after_r2SCAN": {"cell_angstrom": [10.5, 10.5, 29.0], "elements": "O O Si O Si O O O O O Si Si O O O O O O O Si O O Si O O O O O Si O O O O Si O Si O Si O O Si O O O Si O O O Si O Si Si Si Si Si O O O O O O O O O Si Si Si Si O Si O Si Hf O O O Hf Hf O O O O O O Hf Hf O O O O O O O O O O O O O O O Hf Hf O O Hf Hf O O Hf Hf O O O Hf O O Hf Hf Hf O Hf O O O O O Hf O O Hf Hf O Hf O O O O Hf Hf O O Hf Hf In In O O O O Ge O O O O Ge O In In O O O In In O", "tags": "000100110111100000111011001101010000010101100100101111111100111110000000112212212121222121111221222222112111122221221122112121122211211112121112111111111111111111111", "positions_angstrom": [[3.497, 2.172, 6.227], [4.709, 10.22, 8.554], [0.591, 2.062, 8.589], [7.438, 2.59, 9.213], [2.102, 1.363, 6.237], [1.678, 7.81, 5.129], [0.667, 1.855, 10.164], [3.609, 3.516, 11.78], [9.574, 1.588, 8.245], [8.402, 0.542, 10.524], [7.025, 4.062, 9.694], [9.596, 5.094, 11.331], [5.858, 4.233, 10.792], [1.025, 2.388, 5.571], [9.637, 4.157, 6.32], [4.038, 8.484, 5.781], [7.383, 0.137, 8.196], [5.687, 0.768, 6.387], [5.265, 7.675, 10.474], [4.497, 4.802, 11.44], [10.121, 6.306, 10.392], [10.448, 8.305, 8.862], [4.656, 1.027, 9.532], [8.318, 4.59, 10.498], [1.365, 6.654, 7.509], [8.922, 6.267, 7.94], [7.926, 7.743, 9.844], [2.434, 7.869, 9.765], [2.509, 8.99, 5.887], [8.242, 3.241, 13.775], [2.26, 10.498, 5.362], [3.322, 1.234, 10.406], [4.19, 7.248, 8.158], [8.236, 1.189, 9.064], [9.948, 6.637, 5.594], [6.011, 10.142, 7.528], [7.526, 5.428, 5.9], [3.909, 7.151, 9.727], [5.747, 3.474, 6.302], [0.871, 5.443, 15.19], [4.978, 2.168, 6.841], [7.226, 6.974, 12.291], [0.161, 3.898, 11.583], [4.911, 2.234, 8.484], [9.001, 5.64, 6.448], [6.778, 9.33, 11.667], [5.216, 6.1, 6.262], [1.629, 1.094, 7.785], [0.396, 2.302, 11.682], [0.963, 3.523, 7.948], [1.13, 7.028, 14.857], [9.328, 7.16, 9.24], [7.06, 0.373, 11.438], [3.241, 1.965, 11.856], [6.791, 7.858, 11.022], [3.7, 5.664, 10.323], [10.32, 7.753, 14.223], [1.754, 1.937, 12.458], [6.573, 4.87, 8.354], [2.074, 9.091, 7.44], [7.245, 1.021, 12.881], [5.824, 1.02, 10.638], [9.786, 1.542, 12.535], [4.163, 1.166, 12.914], [8.541, 1.682, 13.593], [6.244, 4.941, 6.747], [4.938, 7.596, 6.789], [1.471, 7.997, 8.435], [6.199, 8.6, 7.062], [1.042, 6.544, 5.91], [1.518, 5.007, 5.627], [0.704, 3.779, 6.346], [10.055, 10.073, 19.146], [2.113, 5.119, 17.57], [6.392, 6.973, 21.815], [9.892, 4.45, 21.625], [6.066, 3.743, 19.667], [8.142, 5.858, 22.107], [8.138, 9.737, 23.561], [8.164, 10.572, 20.064], [6.392, 4.448, 21.623], [8.005, 4.561, 19.507], [2.892, 6.972, 21.817], [0.311, 0.312, 17.325], [4.641, 5.858, 22.107], [1.14, 0.61, 22.093], [8.145, 7.298, 23.627], [7.803, 3.221, 16.673], [9.891, 1.729, 21.807], [1.41, 7.865, 16.285], [9.685, 8.254, 18.082], [9.91, 5.381, 17.98], [4.801, 5.577, 19.957], [4.639, 9.738, 23.565], [4.642, 7.297, 23.63], [1.097, 5.729, 19.976], [6.389, 9.701, 21.612], [4.64, 4.484, 23.576], [9.892, 6.975, 21.805], [4.64, 2.042, 23.622], [9.892, 9.704, 21.61], [6.392, 8.447, 23.198], [8.431, 7.126, 13.875], [4.426, 0.469, 19.995], [2.892, 9.698, 21.611], [7.958, 5.155, 17.378], [10.104, 4.005, 19.513], [4.145, 3.149, 19.827], [6.021, 9.433, 17.305], [1.141, 5.858, 22.106], [9.892, 8.446, 23.192], [1.142, 4.484, 23.578], [1.141, 2.041, 23.624], [1.117, 8.56, 19.436], [2.892, 8.447, 23.198], [2.891, 1.725, 21.806], [9.4, 5.607, 12.854], [2.096, 3.678, 16.154], [9.892, 3.191, 23.205], [6.391, 3.191, 23.203], [3.04, 10.327, 18.002], [2.888, 1.675, 19.144], [8.14, 4.484, 23.58], [3.049, 7.184, 18.644], [2.89, 4.448, 21.622], [5.1, 8.596, 19.529], [2.34, 1.576, 15.286], [4.64, 0.609, 22.091], [1.137, 7.297, 23.627], [6.391, 1.725, 21.809], [9.247, 1.682, 16.821], [2.89, 4.808, 19.425], [8.141, 2.042, 23.626], [3.12, 9.1, 19.593], [1.289, 0.55, 19.974], [3.581, 9.778, 14.939], [3.391, 2.692, 17.415], [1.14, 9.737, 23.564], [0.894, 6.975, 18.176], [8.141, 0.612, 22.092], [7.111, 6.929, 17.712], [5.847, 4.591, 17.794], [6.344, 10.365, 19.134], [2.891, 3.191, 23.201], [5.38, 8.902, 15.409], [1.896, 10.067, 16.283], [9.599, 2.309, 18.76], [7.38, 8.537, 14.91], [2.496, 7.019, 13.963], [1.544, 3.22, 19.443], [3.854, 1.031, 14.609], [3.526, 4.407, 14.979], [4.709, 5.684, 12.796], [6.248, 1.904, 18.708], [0.152, 3.05, 16.028], [3.9, 5.988, 14.324], [5.372, 1.316, 15.392], [5.648, 2.707, 16.806], [5.143, 6.935, 18.262], [4.844, 6.886, 15.516], [8.896, 0.938, 14.973], [8.366, 5.848, 15.443], [9.674, 4.335, 14.626], [8.053, 8.676, 16.887], [8.295, 10.572, 17.71]]}, "run_times": ["melt and quench of 2 cells with the learned potential PET-MAD, 64 runs (165 atoms): 2,403 to 6,592 s each on 4 vCPUs (AMD EPYC, Intel Xeon).", "r²SCAN relaxation, 128 runs (165 atoms): 144 to 1,420 s each on 16 vCPUs (AMD EPYC, Intel Xeon).", "HSE06 single point, 4 runs (165 atoms): 436 to 690 s each on 16 vCPUs (AMD EPYC, Intel Xeon)."]}